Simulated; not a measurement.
{"formula": "LaCu3Ga2", "space_group": "P6_3/mmc", "property": "relaxed structure and formation energy", "method": {"name": "r²SCAN", "program": "dft", "known_error": "On alloys and other crystals with few anions or none in our tests, it missed measured formation enthalpies by 0.05 eV per atom and volumes by 1.5% on average. Its competing phases and elements may have used any of our builds. Put on one zero, their energies agreed within 0.13 meV per atom in nine of ten, but about one magnetic run in fifty ended in another state."}, "notes": ["A learned potential took the relaxation's first steps, and DFT finished it. No distortion of lower symmetry was looked for, except any that an order of spins or orbitals brings, so the crystal may be unstable against one.", "The hull is built from a list of measured and predicted phases of these elements, in the same method. Most of those were relaxed by a learned potential and then loosely by DFT, which in a few left the potential's cell as it was.", "In our tests the cohesive energies of 22 transition metals missed by 0.4 eV per atom on average, and a compound carries its elements' errors in proportion.", "The states at the Fermi level are averaged over about 0.1 eV.", "A label such as Cu1 counts that element's sites, in the structure's order.", "The formation energy is relative to double hcp La, fcc Cu and α-Ga."], "values": {"formation_energy_eV_per_atom": -0.355, "energy_above_hull_meV_per_atom": 55, "cohesive_energy_eV_per_atom": 3.9, "band_gap_eV": 0.0, "states_at_fermi_level_per_eV_per_atom": 0.43, "unenhanced_sommerfeld_coefficient_mJ_per_K2_per_mol_of_atoms": 1.01, "density_g_per_cm3": 7.46, "volume_Å3_per_atom": 17.4, "magnetic_order": "none", "dimensions_of_bonding": 3, "is_polar": false, "nearest_neighbours_Å": {"Cu–Ga": 2.43, "Cu–Cu": 2.61, "La–Ga": 3.17}, "neighbours": {"La": "6 Ga at 3.17 Å and 8 Cu (6 at 3.44 and 2 at 3.51 Å)", "Cu1": "6 Cu at 2.61 Å, 6 Ga at 2.79 Å and 2 La at 3.51 Å", "Cu2": "4 Ga (3 at 2.43 and 1 at 2.47 Å), 3 Cu at 2.61 Å and 3 La at 3.44 Å [3 more Cu at 3.16 Å]", "Ga": "7 Cu (3 at 2.43, 1 at 2.47 and 3 at 2.79 Å) and 3 La at 3.17 Å"}, "shortest_distances_of_other_pairs_Å": {"Ga–Ga": 3.74}, "lowest_mixture_of_other_formulas": [{"formula": "LaGa2", "space_group": "P6/mmm", "share_of_atoms": 0.5, "formation_energy_eV_per_atom": -0.819, "structure_is_from": "the Materials Project"}, {"formula": "Cu", "share_of_atoms": 0.5}], "energy_above_that_mixture_meV_per_atom": 55}, "structure": {"cell": {"a": 4.147, "c": 14.024}, "sites": [["La", "2b", 0, 0, 0.25], ["Cu", "2a", 0, 0, 0], ["Cu", "4f", "1/3", "2/3", 0.0736], ["Ga", "4f", "1/3", "2/3", 0.6023]], "relaxed_in": "r²SCAN", "before_relaxation": {"source": "a calculated one from the Alexandria database", "space_group": "P6_3/mmc", "cell": {"a": 4.206, "c": 13.923}, "sites": [["La", "2b", 0, 0, 0.25], ["Cu", "2a", 0, 0, 0], ["Cu", "4f", "1/3", "2/3", 0.0759], ["Ga", "4f", "1/3", "2/3", 0.6045]]}}, "notes_on_the_results": {"notes": ["Another structure of this formula, one built by analogy with a form of CeCu₃Ga₂, in space group Cmmm, lies 41 meV per atom below the crystal. That structure has a formation energy of −0.396 eV per atom and 16.6 Å³ per atom, and is listed with 6 atoms in its primitive cell. On its own mesh of k-points, that structure's gap is zero in r²SCAN.", "No lower state came from starting with parallel or opposed spins."]}, "run_times": {"relaxation_and_ground_state": ["The learned potential PET-MAD, first guess at the structure, which DFT may not use (12 atoms): 13 s on 4 vCPUs (AMD EPYC).", "r²SCAN single point, 9 runs (12 atoms): from 12 s (243 k-points, light settings) to 43 s (243 k-points, spin-polarised, light settings) on 4 vCPUs (Intel Xeon), summing to 3.8 min.", "r²SCAN single point, 3 runs (24 atoms, spin-polarised, light settings): from 18 s (162 k-points) to 47 s (150 k-points) on 16 vCPUs (Intel Xeon), summing to 1.7 min.", "r²SCAN relaxation, 2 runs (12 atoms): 5 s (243 k-points, 6 steps) and 19 s (576 k-points, 4 steps) on 16 vCPUs.", "r²SCAN single point with band energies (12 atoms, 300 k-points, bands at 108 k-points): 5 s on 16 vCPUs (AMD EPYC).", "Together these used 51 vCPU-minutes."]}}